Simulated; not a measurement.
{"formula": "Al2BiSb", "space_group": "I-42d", "property": "point defect", "of": {"defect": "interstitial Bi"}, "method": {"name": "r²SCAN+rVV10 supercell at one k-point, searched from several starting structures in PBEsol, corrected for its size, and set against HSE06's band edges", "program": "VASP 6.6.1, with our DFT code for the band edges and the permittivity, and pydefect 0.10.1 for the correction"}, "notes": ["Charges from +3 to −3 were calculated, in a supercell of 48 atoms whose images lie 11.7 Å apart. There, at one mean-value k-point, away from Γ, VASP relaxed 35 defect structures with PBEsol, and then, with r²SCAN+rVV10, the best at each charge that the defect held. A relaxation stops, often at its first step in the second functional, once it is predicted to gain under 4 meV more in the first or 8 meV in the second, and that gain is counted. One that runs out of steps may have up to 50 meV left. The size correction (after Kumagai and Oba) uses a static permittivity of 13.4.", "The remaining notes are on the crystal's structure and ground state.", "The ground state's two gaps alone don't show whether spin–orbit coupling has inverted the bands.", "Without spin–orbit coupling, the gap in r²SCAN+rVV10 of a compound of Pb, Bi or Po can be far wider than the real one, as it is in PbTe and Bi₂Te₃.", "With spin–orbit coupling a gap in r²SCAN+rVV10 is usually too narrow, unless the bands are inverted, so it needn't be nearer the real one than the gap without."], "caution": "Some of these results are doubtful; see the notes after them.", "structure": {"cell": {"a": 6.247, "c": 12.489}, "sites": [["Al", "8d", 0.2591, 0.25, 0.125], ["Bi", "4a", 0, 0, 0], ["Sb", "4b", 0, 0, 0.5]], "relaxed_in": "r²SCAN+rVV10", "starting_structure": "a calculated one from the Alexandria database"}, "values": {"host_band_gap_eV": 1.26, "stable_charges": [3, 2, 1, 0, -1], "further_charges_may_be_stable": true, "transition_levels": [{"charges": "+3/+2", "above_valence_band_eV": 0.22, "below_conduction_band_eV": 1.04}, {"charges": "+2/+1", "above_valence_band_eV": 0.24, "below_conduction_band_eV": 1.02}, {"charges": "+1/0", "above_valence_band_eV": 0.5, "below_conduction_band_eV": 0.77}, {"charges": "0/-1", "above_valence_band_eV": 0.73, "below_conduction_band_eV": 0.53}], "formation_energy_with_fermi_level_at_valence_band_top_eV": {"+3": 2.28, "+2": 2.5, "+1": 2.74, "0": 3.24, "-1": 3.97, "-2": 5.8}, "formation_energy_with_fermi_level_in_mid_gap_eV": 3.24, "growth_for_these_energies": {"favours_the_defect": "most", "chemical_potentials_from_elements_at_0_K_eV": {"Bi": 0.0}, "in_equilibrium_with": ["the phases into which the crystal would decompose, in its place", "elemental Bi"]}, "unpaired_electrons": {"+3": 0, "+2": 1, "+1": 0, "0": 1, "-1": 0}, "capture_of_a_carrier": {"charge_before": -1, "captures": "hole", "zero_phonon_line_eV": 0.74, "relaxation_energy_eV": 0.14, "mean_phonon_energy_meV": 23, "huang_rhys_factor": 6.3, "classical_barrier_to_nonradiative_capture_eV": 0.61, "emission_peak_if_radiative_eV": 0.59, "emission_width_at_300_K_eV": 0.21}}, "ground_state": {"method": "r²SCAN+rVV10", "program": "our DFT code", "energy_above_hull_meV_per_atom": 14, "magnetic_order": "none"}, "notes_on_the_results": {"notes": ["Aligned by the mean electrostatic potential, HSE06's valence-band top lies 0.19 eV below r²SCAN+rVV10's, and its conduction-band bottom 0.01 eV below r²SCAN+rVV10's, whose gap is 1.08 eV with the supercell's settings. These values leave out spin–orbit coupling, which narrows the ground state's gap by 0.39 eV. Unless it is said below, a deep level stays put while those edges move, so its depth changes by that edge's shift.", "At a charge of −1, it has 3 Al at 2.64 to 2.82 Å and 1 Bi at 3.02 Å, and one Bi atom has moved 1.7 Å away from it. At a charge of 0, with one unpaired electron and 64% of the atoms' spin on two Bi, it has 3 Al at 2.66 to 2.90 Å and 1 Bi at 2.95 Å, and one Bi atom has moved 1.7 Å away from it. At a charge of +1, it has 2 Al at 2.62 to 2.96 Å and 2 Bi at 2.96 to 3.18 Å, and one Bi atom has moved 1.0 Å away from it. At a charge of +2, with one unpaired electron and 54% of the atoms' spin on one Bi, it has 4 Al at 2.89 to 2.92 Å, 3 Bi at 3.19 Å and 3 Sb at 3.18 to 3.31 Å. At a charge of +3, it has 4 Al at 2.96 Å, 3 Sb at 3.16 to 3.22 Å and 3 Bi at 3.21 Å.", "These energies put the crystal 14 meV per atom above its competing phases of other formulas, which is within the functional's error, so it is taken as level with them, which narrows the chemical potentials' range or fixes them.", "At a charge of −1 the defect can capture a hole from the valence-band top, which frees 0.74 eV. The atoms then move, by 3.4 amu^½ Å in mass-weighted distance, and give 0.14 eV to phonons, so the emission peaks at 0.59 eV. By the forces that set off that motion, the phonons' mean energy is 23 meV, and so the Huang–Rhys factor is 6.3. That makes the band 0.14 eV wide at half its height in the cold, and 0.21 eV at 300 K. The two states' parabolas cross 0.61 eV up, which is the classical barrier to capture without light. Any error in HSE06's gap passes into these energies. Stiff modes rule the phonons' mean energy, so the Huang–Rhys factor is a lower bound. In our tests in GaN, this method's emission peaks were 0.15 to 0.9 eV too low.", "That near the valence-band top, and at so high a charge, (+3/+2) and (+2/+1) may not lie in the gap at all, given the error of the correction for the cell's size. The search stops at a charge of +3, though the defect has more electrons to lose. So a level may be missing, and the formation energy too high where the Fermi level is low.", "With the Fermi level at the valence-band top, the formation energy is 8.06 eV at a charge of −3. By these runs that charge is never stable, and in a larger cell the defect may not keep it.", "At a charge of −2, where it isn't stable, the last carriers may be the band's own, which only so small a cell holds near the defect. The size correction reaches 1.7 eV, so the energy at a charge of +3 is less sure. The charges +2 and 0 are stable by 0.12 eV at most, which is within this method's error, so they may not all be stable. Each charge's spin was chosen at a k-point that splits degenerate levels, and in PBEsol unless another came close there, so a higher one may be the true one. Only its likeliest places were calculated, so a lower one may have been missed. Only the nearest neighbours are listed, so longer bonds may be left out."], "on_the_method": {"known_error": "This sort of defect wasn't checked systematically, but donors' levels deeper than 0.1 eV were 0.4 eV from measured ones on average, and anion vacancies' 0.6 eV; formation energies were 0.5 eV off for Schottky and Frenkel pairs, nearly all in halides, and a like calculation of neutral oxygen vacancies was 0.8 eV off."}}, "run_times": {"this_property": ["Our DFT code, r²SCAN single point, 2 runs (8 atoms): 5 s (36 k-points) and 8 s (147 k-points) on 4 vCPUs (AMD EPYC).", "Our DFT code, r²SCAN single point with band energies, 2 runs (8 atoms, 36 k-points): 6 s (bands at 14 k-points) and 10 s (bands at 49 k-points) on 4 vCPUs (AMD EPYC).", "Our DFT code, HSE06 single point with band energies (8 atoms, 75 k-points, bands at 3 k-points): 60 s on 16 vCPUs (AMD EPYC).", "Our DFT code, r²SCAN single point with band energies (8 atoms, 75 k-points, bands at 4 k-points): 6 s on 4 vCPUs (AMD EPYC).", "Our DFT code, r²SCAN DFPT Γ-point phonons, permittivity and Born charges with their ground state (8 atoms, 5×5×5 k-mesh, 9×9×9 k-mesh for the density and further k-points of its own for the field's response): 75 s on 16 vCPUs (AMD EPYC).", "pydefect, finite-size charge corrections, 47 runs: 2 to 4 s each on 4 vCPUs, summing to 2.0 min.", "Its runs, timed or not, include those on the perfect crystal, and any on an element, but not those behind its hull of competing phases."]}}